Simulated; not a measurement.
{"series": "On surfaces of HfO₂ that end in a halide, a metal atom takes 1 hfac in exchange for the surface's halide", "what_changes": "the face or the site", "about": "These values are gathered from the members' own records, and the series may have further members that aren't given here. A pair of members is compared in the methods that have both. The methods disagree on it if two put it in opposite orders, each by more than any stated margin, and it's otherwise too close to tell if one is within that margin. Signs are counted likewise. A percentage is null where the mean size is within the margin. Agreement between methods doesn't show that they're right.", "quantities": [{"quantity": "the energy to take up the last ligand from its acid, in eV", "methods_and_checks": ["A model of a step in thermal atomic layer etching. Materials and reagents are varied systematically, so this pair needn't be a known or workable etch. Each value is the energy of its equation's right side less the left, so a large positive one is a very unfavourable step. What isn't in square brackets is a gas. Each gas is the one written molecule, though some would condense or form dimers, as those of Al and Ga do strongly. Plane-wave PAW DFT, with no zero-point terms. Learned potentials proposed the structures, r²SCAN+rVV10 converged them, and any other method is a single point on those. RPBE has no dispersion term, so can put a state that dispersion binds, as it does a large adsorbed molecule, far too high. This sort missed our check against the temperatures at which chlorosilanes and TiCl₄ begin to etch fluoride powders, which tests only an order. Over 17 cases, the energy of an atom's whole removal from one flat face in r²SCAN+rVV10 put 28 of 38 like pairs (74%) in the measured order, where the mark was 75% and chance gives 50%. Those cases rest on seven slabs, and no other ligand or sort of surface was tested. With two or more ligands on the atom, one search alone can miss a far lower form. "], "members": [{"member": "amorphous HfO₂ with 6.7 F per nm²", "note": "[surface] + Hhfac → [Hf with 1 hfac] + HF. It starts from a rebuilt surface, 0.21 eV below the prepared one in r²SCAN+rVV10, in which the Hf atom has 5 F and 1 O as neighbours. An O and an F beside that atom have traded sites. With 1 hfac, 1 of the surface's own O has changed site. That state's energy includes this, on which the methods can differ much. hfac is hexafluoroacetylacetonate. The whole face can rebuild to a lower form. Its own record lists a doubt.", "r²SCAN+rVV10": -0.35, "HSE06-D3(BJ)": -0.19, "rev-vdW-DF2": 0.02, "RPBE": 1.34, "ωB97M-V": -0.5}, {"member": "chlorinated monoclinic HfO₂(-111), with 9.2 Cl per nm²", "note": "[surface] + Hhfac → [Hf with 1 hfac] + HCl. It starts from a rebuilt surface, 0.76 eV below the prepared one in r²SCAN+rVV10, in which the Hf atom has already come out onto the surface, 3.2 Å from its site, and has 5 Cl and 1 O as neighbours. Some O and Cl have also changed sites. hfac is hexafluoroacetylacetonate. Its own record lists a doubt.", "r²SCAN+rVV10": -0.31, "HSE06-D3(BJ)": -0.16, "rev-vdW-DF2": -0.18, "RPBE": 0.41, "ωB97M-V": -0.42}, {"member": "fluorinated monoclinic HfO₂(-111), with 18.3 F per nm²", "note": "[surface] + Hhfac → [Hf with 1 hfac] + HF. It starts from a rebuilt surface, 1.19 eV below the prepared one in r²SCAN+rVV10, in which the Hf atom has already come out onto the surface, 6.3 Å from its site, and has 6 F as neighbours. An O and an F have also traded sites 8 Å from that atom, which gives 0.2 eV of that gain. With 1 hfac, 1 of the surface's own O has changed site. That state's energy includes this, on which the methods can differ much. With 1 hfac, the Hf atom has moved 6.3 Å from its place in the rebuilt surface. hfac is hexafluoroacetylacetonate. The whole face can rebuild to a lower form. Its own record lists a doubt.", "r²SCAN+rVV10": -0.7, "HSE06-D3(BJ)": -0.53, "rev-vdW-DF2": -0.25, "RPBE": 1.25, "ωB97M-V": -0.77}], "agreement": {"margin": 0.03, "all methods but RPBE": {"on_each_member's_sign": {"agree": 2, "disagree": 0, "too_close_to_tell": 1}, "on_each_pair's_order": {"agree": 2, "disagree": 1}}, "all methods": {"on_each_member's_sign": {"agree": 0, "disagree": 3}, "on_each_pair's_order": {"agree": 1, "disagree": 2}}, "HSE06-D3(BJ) against r²SCAN+rVV10": {"on_each_member's_sign": {"agree": 3, "disagree": 0}, "on_each_pair's_order": {"agree": 2, "disagree": 0, "too_close_to_tell": 1}, "mean_difference": 0.16, "mean_absolute_difference_as_percent_of_the_mean_size": 35.3, "mean_absolute_difference_in_changes_between_members_as_percent_of_their_mean_size": 5.1}, "rev-vdW-DF2 against r²SCAN+rVV10": {"on_each_member's_sign": {"agree": 2, "disagree": 0, "too_close_to_tell": 1}, "on_each_pair's_order": {"agree": 2, "disagree": 1}, "mean_difference": 0.317, "mean_absolute_difference_as_percent_of_the_mean_size": 69.9, "mean_absolute_difference_in_changes_between_members_as_percent_of_their_mean_size": 82.1}, "ωB97M-V against r²SCAN+rVV10": {"on_each_member's_sign": {"agree": 3, "disagree": 0}, "on_each_pair's_order": {"agree": 3, "disagree": 0}, "mean_difference": -0.11, "mean_absolute_difference_as_percent_of_the_mean_size": 24.3, "mean_absolute_difference_in_changes_between_members_as_percent_of_their_mean_size": 20.5}, "RPBE against r²SCAN+rVV10": {"on_each_member's_sign": {"agree": 0, "disagree": 3}, "on_each_pair's_order": {"agree": 1, "disagree": 2}, "mean_difference": 1.45, "mean_absolute_difference_as_percent_of_the_mean_size": 320.6, "mean_absolute_difference_in_changes_between_members_as_percent_of_their_mean_size": 315.4}}}, {"quantity": "the energy for the atom to leave with its ligands, in eV", "methods_and_checks": ["A model of a step in thermal atomic layer etching. Materials and reagents are varied systematically, so this pair needn't be a known or workable etch. Each value is the energy of its equation's right side less the left, so a large positive one is a very unfavourable step. What isn't in square brackets is a gas. Each gas is the one written molecule, though some would condense or form dimers, as those of Al and Ga do strongly. Plane-wave PAW DFT, with no zero-point terms. Learned potentials proposed the structures, r²SCAN+rVV10 converged them, and any other method is a single point on those. RPBE has no dispersion term, so can put a state that dispersion binds, as it does a large adsorbed molecule, far too high. This sort missed our check against the temperatures at which chlorosilanes and TiCl₄ begin to etch fluoride powders, which tests only an order. Over 17 cases, the energy of an atom's whole removal from one flat face in r²SCAN+rVV10 put 28 of 38 like pairs (74%) in the measured order, where the mark was 75% and chance gives 50%. Those cases rest on seven slabs, and no other ligand or sort of surface was tested. With two or more ligands on the atom, one search alone can miss a far lower form. "], "members": [{"member": "amorphous HfO₂ with 6.7 F per nm²", "note": "[Hf with 1 hfac] → [vacancy] + HfF₃(hfac). It starts from a rebuilt surface, 0.21 eV below the prepared one in r²SCAN+rVV10, in which the Hf atom has 5 F and 1 O as neighbours. An O and an F beside that atom have traded sites. With 1 hfac, 1 of the surface's own O has changed site. That state's energy includes this, on which the methods can differ much. Around the vacancy, 1 of the surface's own O has changed site. That state's energy includes this, on which the methods can differ much. The whole face can rebuild to a lower form. Its own record lists a doubt.", "r²SCAN+rVV10": 4.74, "HSE06-D3(BJ)": 4.34, "rev-vdW-DF2": 3.6, "RPBE": 0.83, "ωB97M-V": 4.99}, {"member": "chlorinated monoclinic HfO₂(-111), with 9.2 Cl per nm²", "note": "[Hf with 1 hfac] → [vacancy] + HfCl₃(hfac). It starts from a rebuilt surface, 0.76 eV below the prepared one in r²SCAN+rVV10, in which the Hf atom has already come out onto the surface, 3.2 Å from its site, and has 5 Cl and 1 O as neighbours. Some O and Cl have also changed sites. Around the vacancy, 1 of the surface's own O has changed site. That state's energy includes this, on which the methods can differ much. Its own record lists a doubt.", "r²SCAN+rVV10": 2.36, "HSE06-D3(BJ)": 2.53, "rev-vdW-DF2": 1.89, "ωB97M-V": 2.65}, {"member": "fluorinated monoclinic HfO₂(-111), with 18.3 F per nm²", "note": "[Hf with 1 hfac] → [vacancy] + HfF₃(hfac). It starts from a rebuilt surface, 1.19 eV below the prepared one in r²SCAN+rVV10, in which the Hf atom has already come out onto the surface, 6.3 Å from its site, and has 6 F as neighbours. An O and an F have also traded sites 8 Å from that atom, which gives 0.2 eV of that gain. With 1 hfac, 1 of the surface's own O has changed site. That state's energy includes this, on which the methods can differ much. With 1 hfac, the Hf atom has moved 6.3 Å from its place in the rebuilt surface. The whole face can rebuild to a lower form. Its own record lists a doubt.", "r²SCAN+rVV10": 3.35, "HSE06-D3(BJ)": 3.01, "rev-vdW-DF2": 2.42, "RPBE": -0.02, "ωB97M-V": 3.46}]}, {"quantity": "the energy of the whole removal from this site, in eV", "methods_and_checks": ["A model of a step in thermal atomic layer etching. Materials and reagents are varied systematically, so this pair needn't be a known or workable etch. Each value is the energy of its equation's right side less the left, so a large positive one is a very unfavourable step. What isn't in square brackets is a gas. Each gas is the one written molecule, though some would condense or form dimers, as those of Al and Ga do strongly. Plane-wave PAW DFT, with no zero-point terms. Learned potentials proposed the structures, r²SCAN+rVV10 converged them, and any other method is a single point on those. RPBE has no dispersion term, so can put a state that dispersion binds, as it does a large adsorbed molecule, far too high. This sort missed our check against the temperatures at which chlorosilanes and TiCl₄ begin to etch fluoride powders, which tests only an order. Over 17 cases, the energy of an atom's whole removal from one flat face in r²SCAN+rVV10 put 28 of 38 like pairs (74%) in the measured order, where the mark was 75% and chance gives 50%. Those cases rest on seven slabs, and no other ligand or sort of surface was tested. With two or more ligands on the atom, one search alone can miss a far lower form. "], "members": [{"member": "amorphous HfO₂ with 6.7 F per nm²", "note": "[surface] + Hhfac → [vacancy] + HfF₃(hfac) + HF. It starts from a rebuilt surface, 0.21 eV below the prepared one in r²SCAN+rVV10, in which the Hf atom has 5 F and 1 O as neighbours. An O and an F beside that atom have traded sites. Around the vacancy, 1 of the surface's own O has changed site. That state's energy includes this, on which the methods can differ much. The whole face can rebuild to a lower form. Its own record lists a doubt.", "r²SCAN+rVV10": 4.4, "HSE06-D3(BJ)": 4.15, "rev-vdW-DF2": 3.62, "RPBE": 2.17, "ωB97M-V": 4.49}, {"member": "chlorinated monoclinic HfO₂(-111), with 9.2 Cl per nm²", "note": "[surface] + Hhfac → [vacancy] + HfCl₃(hfac) + HCl. It starts from a rebuilt surface, 0.76 eV below the prepared one in r²SCAN+rVV10, in which the Hf atom has already come out onto the surface, 3.2 Å from its site, and has 5 Cl and 1 O as neighbours. Some O and Cl have also changed sites. Around the vacancy, 1 of the surface's own O has changed site. That state's energy includes this, on which the methods can differ much. Its own record lists a doubt.", "r²SCAN+rVV10": 2.05, "HSE06-D3(BJ)": 2.37, "rev-vdW-DF2": 1.7, "ωB97M-V": 2.23}, {"member": "fluorinated monoclinic HfO₂(-111), with 18.3 F per nm²", "note": "[surface] + Hhfac → [vacancy] + HfF₃(hfac) + HF. It starts from a rebuilt surface, 1.19 eV below the prepared one in r²SCAN+rVV10, in which the Hf atom has already come out onto the surface, 6.3 Å from its site, and has 6 F as neighbours. An O and an F have also traded sites 8 Å from that atom, which gives 0.2 eV of that gain. The whole face can rebuild to a lower form. Its own record lists a doubt.", "r²SCAN+rVV10": 2.65, "HSE06-D3(BJ)": 2.47, "rev-vdW-DF2": 2.18, "RPBE": 1.23, "ωB97M-V": 2.69}]}]}